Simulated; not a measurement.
{"formula": "Rb3CeAc2Te6", "space_group": "C2/m", "property": "band gap", "method": {"name": "HSE06, without phonons or spin–orbit coupling", "program": "dft", "known_error": "We have no test on such magnets, and in our tests on 44 magnetic insulators of 3d metals HSE06 missed the measured gap by 0.7 eV on average."}, "notes": ["The least direct gap is taken within one spin.", "Spin–orbit coupling, which is left out, splits a partly filled f shell, and may change this gap markedly.", "Coordinates of k are in the reciprocal axes of the conventional cell.", "The remaining notes are on the crystal's structure and ground state.", "r²SCAN leaves the 4f electron of trivalent Ce at the Fermi level, which can make an insulator a metal. A partly filled 4f shell has several states in r²SCAN, and a calculation can end in one that is up to 0.1 eV per atom above the lowest.", "r²SCAN+rVV10 can choose the wrong magnetic order, or give one to a crystal that really has none."], "caution": "The crystal's structure or ground state is in some doubt; see the notes after the results.", "structure": {"cell": {"a": 8.296, "b": 14.369, "c": 8.875, "beta": 108.17}, "sites": [["Rb", "2a", 0, 0, 0], ["Rb", "4g", 0, 0.3311, 0], ["Ce", "2d", 0, 0.5, 0.5], ["Ac", "4h", 0, 0.1664, 0.5], ["Te", "4i", 0.2477, 0, 0.7143], ["Te", "8j", 0.2331, 0.338, 0.7136]], "relaxed_in": "r²SCAN+rVV10", "starting_structure": "a calculated one from the Alexandria database"}, "values": {"band_gap_eV": 2.42, "gap_type": "between opposite spins", "valence_top_at": "Γ", "conduction_bottom_at": "zone-boundary point k = (0, 1, 0)", "least_direct_gap_eV": 2.73, "least_direct_gap_at": "zone-boundary point k = (0.5, 0.5, −0.5)", "band_gap_with_spin_orbit_eV": null}, "ground_state": {"method": "r²SCAN+rVV10", "program": "dft", "energy_above_hull_meV_per_atom": 3, "band_gap_eV": 1.08, "band_gap_with_spin_orbit_eV": 1.02, "magnetic_order": "ferromagnetic", "kind_of_order_is_decided_in_this_method": false}, "notes_on_the_results": {"notes": ["The valence top is in the minority spin, and the conduction bottom in the other.", "HSE06 with spin–orbit coupling isn't set up here for magnets. The change that the coupling makes in r²SCAN+rVV10 would leave a gap of 2.35 eV, but what it does to this partly filled shell there needn't hold in HSE06.", "The remaining notes are on the crystal's structure and ground state.", "The magnetic order is undecided, since the lowest states are too close to rank with confidence. The spins lie 8.3 Å or more apart and hardly couple, so they would be paramagnetic at all but the lowest temperatures."]}, "run_times": {"this_property": ["HSE06 single point with band energies, with its SCF unconverged, 2 runs (12 atoms, 12 k-points, bands at 6 k-points, spin-polarised): 53 to 93 s each on 32 vCPUs (Intel Xeon).", "PBEsol+U single point, 2 runs (12 atoms, 6 k-points, spin-polarised): 30 to 72 s each on 4 vCPUs (Intel Xeon).", "PBEsol+U search for the lowest filling of the orbitals (12 atoms, 6 k-points, spin-polarised, light settings): 1.9 min on 4 vCPUs (Intel Xeon).", "HSE06 single point with band energies (12 atoms, 12 k-points, bands at 6 k-points, spin-polarised): 4.9 min on 32 vCPUs (Intel Xeon).", "Together these used 4.1 vCPU-hours."]}}